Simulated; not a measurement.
{"formula": "Th2Pd", "space_group": "I4/mcm", "property": "phonon-limited electrical resistivity", "method": {"name": "Harmonic phonons and their coupling to the electrons by linear response in r²SCAN, without spin–orbit coupling, and then the Boltzmann equation, whose result our own script scales to the converged plasma energy", "program": "dft", "known_error": "In our tests it gave 0.35 to 1.6 times the measured resistivities of 37 compounds, and typically 0.85 times."}, "notes": ["The mesh of phonons stands for a supercell 12 Å wide. The electrons' smearing of 0.4 eV, with which the phonons were calculated, can hide a weak charge-density wave. For the sums over the Fermi surface, the phonons and their coupling were interpolated onto a much denser mesh.", "The resistivity that is given without an axis is the inverse of the conductivity's mean over directions, the mean free path is a mean too, and the plasma energy a root mean square.", "Spin fluctuations are left out, and if they are strong here they would add to the resistivity. Spin–orbit coupling is left out, which may matter with Th.", "In our tests on 20 superconductors, λ in r²SCAN was typically 1.5 times the value inferred from experiment."], "caution": "Some of these results are doubtful; see the notes after them.", "values": {"resistivity_300K_microohm_cm": 51, "resistivity_by_axis_300K_microohm_cm": {"a": 51, "c": 50}, "resistivity_rise_300K_percent_per_K": 0.34, "resistivity_77K_microohm_cm": 11, "resistivity_of_8nm_wire_along_best_of_three_axes_300K_microohm_cm": 66, "current_weighted_mean_free_path_300K_nm": 3.1, "drude_lifetime_300K_fs": 6.5, "electronic_thermal_conductivity_by_wiedemann_franz_300K_W_per_m_K": 14, "plasma_energy_eV": 3.9, "plasma_energy_by_axis_eV": {"a": 3.9, "c": 3.8}, "root_mean_square_fermi_speed_1e6_m_per_s": 0.4, "states_of_both_spins_at_fermi_level_per_eV_per_atom": 0.92, "electron_phonon_coupling_lambda": 0.65, "transport_electron_phonon_coupling": 0.62, "phonon_energy_below_which_half_of_the_transport_coupling_lies_meV": 8.1, "phonon_energy_below_which_half_of_the_resistivity_at_77K_lies_meV": 7.9}, "structure": {"cell": {"a": 7.326, "c": 5.953}, "sites": [["Th", "8h", 0.1625, 0.6625, 0], ["Pd", "4a", 0, 0, 0.25]], "relaxed_in": "r²SCAN", "starting_structure": "a measured one from the Crystallography Open Database"}, "ground_state": {"method": "r²SCAN", "program": "dft", "energy_above_hull_meV_per_atom": 1, "magnetic_order": "none"}, "notes_on_the_results": {"notes": ["The density of states is averaged over much less than 0.1 eV, and a mean over that range differs from it.", "In μΩ cm, the resistivity is 1207 times the transport coupling, λ_tr, over the square of the plasma energy in eV, times 0.99 for how fully 300 K excites the phonons, and times 1.02 for the rest: the current favours the states that scatter least, and the bands change within kT of the Fermi level. The rise with temperature and the value at 77 K are by Ziman's formula, which at 77 K lay 10 to 80% above the full Boltzmann equation in our tests.", "The wire is a square one along c, the best of three directions at right angles, whose walls scatter every electron diffusely. Wires in other directions may differ: in our two tests on cubic metals, they gave up to 7% more in NiAl, and about twice as much in ReO₃.", "The mean free path isn't scaled to the converged plasma energy, and its convergence with the mesh for the Fermi surface wasn't checked. With an eighth of the points on the mesh for the Fermi surface, the resistivity comes out within 1%, and the wire's differs by 1%. The full mesh's density of states is within 3% of the converged one. The phonons' own mesh wasn't refined."]}, "run_times": {"this_property": ["r²SCAN single point, 2 runs (6 atoms): 6 s (4×4×4 k-mesh) and 11 s (9×9×9 k-mesh) on 4 vCPUs.", "r²SCAN relaxation (6 atoms, 256 k-points, 4 steps): 19 s on 4 vCPUs (Intel Xeon Platinum 8488C).", "r²SCAN DFPT electron–phonon coupling with its ground state, Boltzmann resistivity and Eliashberg equations (6 atoms, 6×6×6 k-mesh, 2×2×2 q-mesh, 14×14×14 fine k- and q-mesh): 37 min on 16 vCPUs (Intel Xeon).", "Together these used 9.9 vCPU-hours."]}}